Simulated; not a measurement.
{"formula": "TiSb", "space_group": "P6_3/mmc", "property": "electric field gradients and quadrupole couplings", "method": {"name": "r²SCAN", "program": "dft", "known_error": "In our tests on 74 crystals, none a known magnet or with a U, 83 quadrupole couplings lay typically 10% from the measured ones, but small ones can be far off, and in four salts with nearly degenerate d orbitals Fe's Mössbauer splittings were mostly 1.6 to 3 times too large."}, "notes": ["The gradients are for atoms at rest. Vzz is the tensor's principal value of largest size. A coupling is the size of eQVzz/h, for the isotope's tabulated quadrupole moment Q (Stone, IAEA, INDC(NDS)-0833, 2021).", "Spin–orbit coupling is left out, which can move the gradients at and beside Sb. In our tests it moved some heavy elements' by next to nothing, and Bi's in Bi₂Se₃ by over half.", "The gradients are those of the magnetic state, whose order, uneven filling of the orbitals or slight distortion can give a site a gradient or an asymmetry that the structure's symmetry forbids. Where it makes a site's atoms differ, the largest is given. An NQR line leaves out the hyperfine field of that order, which would split it."], "caution": "Some of these results are doubtful; see the notes after them.", "values": {"sites": {"Ti": {"Vzz_1e21_V_per_m2": -5.84, "asymmetry": 0.03, "isotope": "49Ti", "quadrupole_coupling_size_MHz": 34.9, "highest_NQR_line_MHz": 7.47}, "Sb": {"Vzz_1e21_V_per_m2": 3.49, "asymmetry": 0.01, "Vzz_axis": "along c", "isotope": "121Sb", "quadrupole_coupling_size_MHz": 45.8, "highest_NQR_line_MHz": 13.7}}}, "structure": {"cell": {"a": 4.053, "c": 6.194}, "sites": [["Ti", "2a", 0, 0, 0], ["Sb", "2c", "1/3", "2/3", 0.25]], "relaxed_in": "r²SCAN", "starting_structure": "a measured one from the Crystallography Open Database"}, "ground_state": {"method": "r²SCAN", "program": "dft", "energy_above_hull_meV_per_atom": 0, "magnetic_order": "antiferromagnetic", "kind_of_order_is_decided_in_this_method": false}, "notes_on_the_results": {"notes": ["By Löwdin's projections, Sb's p orbital along the axis of Vzz holds 1.29 electrons, and the two across it 1.29 each on average. These counts move charge from anions to cations, so they compare only between sites with like neighbours, and to about 0.03 electron. So small an imbalance says little about the gradient.", "At Ti, a coarser mesh of k-points may change the gradient by up to a quarter, or by 0.04 × 10²¹ V/m² where it is small.", "The remaining notes are on the crystal's structure and ground state.", "Only estimates put some other structures of this formula higher, so one may still be lower. They rest partly on a stored DFT result in the DFT code's r²SCAN+rVV10, shifted by a fit to the scale of the DFT code's r²SCAN, and partly on structures that a learned potential relaxed, and DFT didn't.", "The magnetic order is undecided, since the lowest states are too close to rank with confidence. DFT often gives a metal weak moments that the real one lacks, so this one's may not be real."]}, "run_times": {"this_property": ["r²SCAN single point with electric field gradients, 2 runs (8 atoms, spin-polarised): 33 s (2,244 k-points) and 54 s (1,078 k-points) on 16 vCPUs.", "r²SCAN single point (8 atoms, 1,408 k-points, spin-polarised): 73 s on 16 vCPUs (AMD EPYC).", "Together these used 43 vCPU-minutes."]}}